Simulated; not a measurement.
{"material": "amorphous Si₈₆C₁₄ at 2.312 g/cm³", "family": "covalent amorphous films", "design": {"base": "Si", "second": "C", "second_percent": 14, "third": null, "third_percent": 0, "fourth": null, "fourth_percent": 0, "packing": 97}, "nominal_atomic_percent": {"C": 14.0, "Si": 86.0}, "method": "One cell of this glass, which learned potentials quenched from the melt and DFT then relaxed. One cell's values scatter about the glass's. Springs hindered gas molecules from forming while it was hot, and where there is Si they also hinder any O from bonding to C or H. The density is an input. So fast a quench leaves far more dangling bonds than a real film has, and the composition may really crystallise or unmix. VASP then calculated the cells in r²SCAN+rVV10 at one k-point, without spin. A cell counts as relaxed if no force is over 0.15 eV/Å. A learned potential proposes how the ions follow a strain or a field, and directions in which it slides are pinned. That can leave one cell's modulus a fifth too high. The moduli are Voigt's averages, an upper bound. Neighbours are counted within 0.4 Å of the sum of their covalent radii but not across four-membered rings, and their means are over the atoms other than hydrogen. The mean bond length averages each kind of bond's median, and leaves out bonds to hydrogen. The formation energy is from the elements' crystals and molecules, whose runs had their own cutoff and k-meshes, with no correction. The electrons' responses are plain r²SCAN's. The spectrum is of independent electrons on a finer mesh, with the empty bands raised by HSE06's shift. The index is at 633 nm, from ε∞ in a finite field, with that spectrum's dispersion. A defect's absorption can pull a cell's index below √ε∞.", "check_against_measurements": {"summary": "Against measurements on deposited films, at their measured densities, this method's mean error, and its root-mean-square error in a change, were: Young's modulus 15% high and 31% (9 cases, and 4 with no value); index 31% high and 76% (10 cases, and 7 with no value); dielectric constant κ 4% low and 23% (13 cases, and 1 with no value). Over amorphous materials of all sorts, they were 1% high and 2% for 50 bond lengths, and 1% high and 13% for 53 coordination numbers. The index did no better than predicting no change. No formation energy or thermal conductivity was compared.", "properties": {"Young's modulus": {"bar": "missed, with an error in a change of 31%, against a bar of 22% and 143% for predicting no change", "least_change_taken_as_resolved": "37%"}, "dielectric constant κ": {"bar": "missed, with an error in a change of 23%, against a bar of 15% and 40% for predicting no change", "least_change_taken_as_resolved": "27%"}, "mean bond length": {"bar": "missed, with an error in a change of 2.7% among films, against a bar of 2% and 22% for predicting no change", "least_change_taken_as_resolved": "4%"}, "mean coordination number": {"bar": "missed, with an error in a change of 13% (15% among films), against a bar of 10% and 69% for predicting no change", "least_change_taken_as_resolved": "17%"}}, "failed": {"refractive index": "an error in a change of 76%, against a bar of 3.5% and 18% for predicting no change"}}, "atoms_in_the_cell": {"C": 14, "Si": 86}, "density_g_per_cm3": 2.312, "youngs_modulus_gpa": 135.515, "mean_coordination": 3.94, "mean_bond_length_angstrom": 2.267, "formation_energy_ev_per_atom": 0.271, "pressure_gpa": -5.236, "bulk_modulus_gpa": 73.414, "shear_modulus_gpa": 56.827, "failures": [], "structure_from_the_learned_potential": {"cubic_cell_side_angstrom": 12.288, "positions_angstrom": {"C": [[9.246, 2.432, 2.72], [8.957, 11.631, 7.95], [6.638, 1.501, 7.527], [5.825, 2.768, 10.468], [8.666, 1.481, 9.976], [11.269, 1.502, 8.288], [9.198, 1.293, 5.66], [8.917, 3.688, 7.636], [6.544, 11.919, 9.876], [10.639, 3.866, 10.293], [11.655, 0.712, 3.825], [7.707, 3.674, 5.055], [8.542, 6.342, 5.553], [10.887, 3.881, 4.952]], "Si": [[5.358, 3.923, 9.005], [2.526, 7.24, 0.564], [2.64, 1.21, 7.732], [5.853, 7.506, 10.441], [8.13, 12.041, 5.0], [2.772, 9.247, 9.775], [10.816, 3.183, 11.982], [0.217, 4.038, 6.008], [6.827, 1.473, 9.449], [9.359, 7.84, 10.611], [0.441, 8.998, 9.597], [9.482, 10.028, 5.035], [3.647, 10.283, 7.789], [4.837, 2.274, 7.323], [4.239, 2.892, 5.095], [3.222, 6.17, 7.151], [9.341, 7.682, 4.253], [3.291, 8.223, 4.444], [4.199, 8.267, 6.734], [7.933, 2.491, 6.521], [0.991, 8.002, 5.008], [4.135, 3.009, 1.441], [4.594, 5.163, 5.474], [2.94, 0.863, 2.388], [9.297, 4.52, 5.82], [0.161, 8.03, 1.188], [0.908, 6.285, 6.649], [7.002, 3.661, 11.754], [1.432, 3.933, 9.758], [3.789, 10.094, 3.125], [2.856, 5.129, 1.749], [11.557, 10.576, 11.047], [3.498, 7.141, 10.623], [6.281, 3.934, 1.754], [6.948, 5.398, 4.93], [11.648, 7.257, 3.415], [1.906, 3.133, 4.636], [7.216, 11.977, 7.094], [7.841, 9.673, 0.972], [0.449, 2.189, 0.786], [2.086, 2.2, 11.256], [7.497, 2.752, 3.394], [8.795, 2.076, 11.757], [0.189, 10.527, 0.951], [6.518, 0.524, 3.508], [9.236, 10.095, 11.328], [7.648, 4.899, 8.529], [5.889, 10.72, 8.468], [1.999, 0.358, 9.858], [6.294, 6.106, 2.745], [5.598, 11.767, 11.513], [9.052, 5.985, 0.677], [8.03, 6.889, 7.313], [7.676, 5.882, 10.851], [10.314, 2.087, 4.292], [8.49, 11.851, 9.777], [9.822, 7.882, 8.348], [0.574, 2.594, 7.888], [9.865, 4.018, 1.747], [11.509, 0.309, 1.94], [8.105, 7.575, 2.179], [3.383, 5.216, 9.269], [11.803, 5.265, 10.231], [2.66, 11.867, 5.953], [12.05, 12.272, 9.284], [10.274, 0.45, 6.994], [9.177, 0.927, 1.5], [5.903, 9.329, 11.992], [9.919, 2.698, 9.048], [4.287, 12.235, 4.097], [11.325, 11.549, 5.073], [11.046, 6.803, 11.955], [1.057, 3.843, 2.505], [11.965, 6.963, 8.571], [0.855, 10.285, 5.766], [1.263, 0.969, 4.143], [4.047, 6.242, 3.462], [4.495, 1.975, 11.614], [11.393, 4.857, 3.332], [7.159, 11.875, 1.456], [6.225, 8.312, 8.126], [12.138, 10.414, 7.853], [9.833, 10.035, 7.384], [4.061, 9.019, 1.128], [2.492, 11.09, 1.114], [3.265, 11.094, 11.149]]}}, "structure_relaxed_by_dft": {"cubic_cell_side_angstrom": 12.288, "positions_angstrom": {"C": [[9.183, 2.461, 2.685], [8.974, 11.637, 7.937], [6.628, 1.496, 7.523], [5.829, 2.79, 10.47], [8.676, 1.498, 9.954], [11.275, 1.53, 8.274], [9.174, 1.309, 5.643], [8.917, 3.693, 7.615], [6.54, 11.907, 9.913], [10.61, 3.906, 10.286], [11.591, 0.788, 3.736], [7.655, 3.688, 5.056], [8.534, 6.368, 5.524], [10.854, 3.905, 4.944]], "Si": [[5.366, 3.942, 9.002], [2.553, 7.132, 0.589], [2.651, 1.215, 7.772], [5.879, 7.411, 10.403], [8.127, 12.027, 4.996], [2.76, 9.242, 9.847], [10.779, 3.193, 11.968], [0.145, 4.118, 6.055], [6.83, 1.475, 9.44], [9.443, 7.873, 10.629], [0.429, 9.032, 9.583], [9.566, 10.086, 5.008], [3.732, 10.185, 7.868], [4.824, 2.297, 7.323], [4.298, 2.876, 5.063], [3.196, 6.15, 7.149], [9.356, 7.718, 4.226], [3.283, 8.227, 4.423], [4.232, 8.207, 6.729], [7.909, 2.495, 6.511], [1.003, 8.077, 5.029], [4.15, 2.953, 1.442], [4.572, 5.162, 5.481], [3.03, 0.905, 2.44], [9.257, 4.534, 5.806], [0.186, 8.041, 1.213], [0.885, 6.351, 6.667], [7.013, 3.644, 11.779], [1.441, 3.945, 9.774], [3.779, 10.027, 2.972], [2.836, 4.998, 1.78], [11.56, 10.597, 11.039], [3.512, 7.115, 10.623], [6.249, 3.968, 1.753], [6.911, 5.427, 4.908], [11.675, 7.275, 3.439], [1.935, 3.148, 4.894], [7.217, 11.969, 7.102], [7.82, 9.688, 0.94], [0.373, 2.131, 0.708], [2.106, 2.198, 11.252], [7.441, 2.763, 3.398], [8.787, 2.076, 11.737], [0.178, 10.552, 0.963], [6.475, 0.508, 3.536], [9.236, 10.119, 11.319], [7.641, 4.878, 8.51], [5.946, 10.677, 8.506], [2.002, 0.324, 9.9], [6.262, 6.147, 2.707], [5.549, 11.896, 11.569], [9.078, 6.02, 0.641], [8.025, 6.879, 7.31], [7.678, 5.812, 10.797], [10.239, 2.123, 4.265], [8.505, 11.874, 9.77], [9.821, 7.867, 8.334], [0.573, 2.626, 7.902], [9.849, 4.027, 1.707], [11.373, 0.269, 1.857], [8.102, 7.611, 2.144], [3.388, 5.202, 9.261], [11.817, 5.277, 10.225], [2.9, 11.692, 6.225], [12.051, 12.28, 9.264], [10.283, 0.482, 6.968], [9.067, 0.925, 1.472], [5.898, 9.161, 11.99], [9.927, 2.724, 9.038], [4.285, 12.104, 4.144], [11.403, 11.644, 5.056], [11.104, 6.81, 11.959], [0.979, 3.762, 2.538], [11.974, 6.979, 8.596], [0.939, 10.392, 5.765], [1.066, 1.479, 3.663], [4.0, 6.218, 3.466], [4.514, 1.948, 11.608], [11.364, 4.878, 3.338], [7.068, 11.864, 1.45], [6.253, 8.275, 8.104], [12.14, 10.444, 7.827], [9.854, 10.03, 7.382], [4.418, 8.505, 1.322], [2.478, 11.142, 1.235], [3.279, 11.056, 11.264]]}}, "run_times": ["melt and quenches on learned NEPs in LAMMPS, and an anneal on PET-MAD-S 1.6, 6 runs (100 atoms): 3,881 to 4,265 s each on 4 vCPUs (AMD EPYC).", "r²SCAN+rVV10 relaxation in VASP, 6 runs (100 atoms): 253 to 948 s each on 16 vCPUs (AMD EPYC, Intel Xeon).", "a step, with no result, 4 runs: 47 to 83 s each on 16 vCPUs (AMD EPYC, Intel Xeon).", "r²SCAN+rVV10 elastic constants in VASP, 6 runs (100 atoms): 737 to 1,546 s each on 16 vCPUs (AMD EPYC, Intel Xeon).", "HSE06 levels in VASP, 4 runs (100 atoms): 106 to 173 s each on 16 vCPUs (AMD EPYC, Intel Xeon).", "r²SCAN optical spectrum in VASP, 4 runs (100 atoms): 480 to 659 s each on 16 vCPUs (AMD EPYC)."]}